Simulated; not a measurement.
{"formula": "SrCa2Bi2", "space_group": "P-3m1", "property": "surface energy and band edges", "of": {"face": "(0 0 0 1)", "termination": "Ca, with Bi at 0.96 Å beneath it as cut"}, "method": {"name": "r²SCAN+rVV10 on a slab, with HSE06 for the band edges that are marked so", "program": "dft", "known_error": "In our tests on ten faces, ionisation energies were on average 0.4 eV off in HSE06 and 0.8 in r²SCAN, and up to 1.1 and 1.7 too low (MgO), and seven faces' affinities 0.3 and 0.4 eV off on average, and up to 0.9 and 1.2; the surface energy is untested."}, "notes": ["The band edges are the crystal's own, and leave out the face's states in the gap.", "The cut breaks 8.6 Ca–Bi (3.30 Å) bonds per nm², besides 12.8 Ca–Ca (3.81 Å) contacts, for the two new faces together.", "The slab is bare and stoichiometric. A learned potential (PET-OMat) chose its cut and starting positions, from which r²SCAN+rVV10 relaxed it, with its middle held. A reconstruction may have been missed.", "The remaining notes are on the crystal's structure and ground state.", "Without spin–orbit coupling, the gap in r²SCAN+rVV10 of a compound of Pb, Bi or Po can be far wider than the real one, as it is in PbTe and Bi₂Te₃.", "With spin–orbit coupling a gap in r²SCAN+rVV10 is usually too narrow, so it needn't be nearer the real one than the gap without."], "structure": {"cell": {"a": 5.196, "c": 8.036}, "sites": [["Sr", "1a", 0, 0, 0], ["Ca", "2d", "1/3", "2/3", 0.3542], ["Bi", "2d", "1/3", "2/3", 0.765]], "relaxed_in": "r²SCAN+rVV10", "starting_structure": "a calculated one from the Alexandria database", "slab": {"atoms": 15, "thickness_A": 24.1, "surface_cell": {"a": 5.2, "b": 5.2, "gamma": 120.0}}}, "values": {"surface_energy_J_per_m2": 0.56, "ionisation_energy_eV": 3.15, "electron_affinity_eV": 1.73, "ionisation_energy_hse06_eV": 3.17, "electron_affinity_hse06_eV": 1.73, "gap_at_face_eV": 1.25, "empty_surface_states_below_conduction_bottom_eV": 0.17, "tensile_surface_stress_averaged_over_directions_N_per_m": 0.6, "outer_atoms_move_out_from_slab_middle_A": {"Ca": -0.09}}, "ground_state": {"method": "r²SCAN+rVV10", "program": "dft", "energy_above_hull_meV_per_atom": 0, "magnetic_order": "none"}, "notes_on_the_results": {"notes": ["The values leave out spin–orbit coupling, which takes the crystal's gap from 1.42 to 1.09 eV, and can move both band edges."]}, "run_times": {"this_property": ["The learned potential PET-OMat, first guess at the structure, which DFT may not use (5 atoms): 9 s on 4 vCPUs (AMD EPYC).", "The learned potential PET-OMat, screening and relaxations of candidate slabs, 3 runs (at most 128 atoms): from 16 s (1 face) to 2.9 min (12 faces) on 16 vCPUs (AMD EPYC), summing to 4.2 min.", "r²SCAN+rVV10 relaxation in a fixed cell, 4 runs (cell with vacuum): from 8 s (15 atoms, 16 k-points, 2 steps) to 33 s (40 atoms, 4 k-points, 4 steps) on 16 vCPUs (AMD EPYC), summing to 89 s.", "r²SCAN+rVV10 relaxation in a fixed cell (10 atoms, 16 k-points, cell with vacuum, 4 steps): 15 s on 4 vCPUs (AMD EPYC).", "r²SCAN+rVV10 single point, 3 runs (cell with vacuum): from 13 s (20 atoms, 16 k-points) to 32 s (40 atoms, 8 k-points) on 16 vCPUs (AMD EPYC), summing to 70 s.", "r²SCAN+rVV10 single point, 7 runs: from 5 s (5 atoms, 48 k-points) to 29 s (20 atoms, 9 k-points, cell with vacuum) on 4 vCPUs (AMD EPYC), summing to 99 s.", "r²SCAN+rVV10 single point with band energies, 2 runs (16 k-points, cell with vacuum): 10 s (15 atoms, bands at 12 k-points) and 35 s (30 atoms, bands at 18 k-points) on 16 vCPUs (AMD EPYC).", "r²SCAN+rVV10 single point with band energies, 2 runs (5 atoms, bands at 1 k-point): 5 s (48 k-points) and 6 s (108 k-points) on 4 vCPUs (AMD EPYC).", "HSE06 single point with band energies (5 atoms, 108 k-points, bands at 2 k-points): 16 s on 16 vCPUs (AMD EPYC).", "HSE06 single point, 2 runs (9 k-points, cell with vacuum): 13 s (10 atoms) and 37 s (20 atoms) on 16 vCPUs (AMD EPYC).", "Together these used 2.5 vCPU-hours.", "These runs were for 3 cuts of its faces together."]}}